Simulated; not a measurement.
{"what": "Modifying a surface, as before an etch: O replaced by 2 F, on α-cristobalite SiO₂(101) with 4.9 F per nm²", "coverage": "3 exchanges in the cell, which is 1.8 per nm², or 3/4 for each (1×1) cell of the unreconstructed face", "series": "The coverage changes, through 1, 2, 3, 4 and 6 in the cell.", "method": "Plane-wave PAW DFT in our DFT code, with a smooth cutoff centred on 570 eV, a Γ-centred 2×2 mesh, a dipole correction, and Gaussian smearing of 0.02 eV, extrapolated to zero. Slabs and gases were relaxed in r²SCAN+rVV10. RPBE, rev-vdW-DF2 and HSE06 are single points on the r²SCAN+rVV10 structures and lattice, and of those only rev-vdW-DF2 has dispersion. The cell keeps the untreated lattice, so a modified layer can be strained. Energies have no zero-point, thermal or spin–orbit terms, and none is a barrier. Each slab's energy had a search for lower electronic states, spin-polarised ones included (a lighter one in HSE06). Each gas is the lowest of a few shapes, in each functional's own lowest spin, which needn't be the measured ground state.", "starting_surface": "F₈H₈O₅₆Si₃₂, over 163.2 Å². The slab was cut from the bulk crystal, with two sheets of tetrahedra. Its lowest layers are held at the bulk's places, and their cut bonds are capped with H. Its top was annealed with the learned potential PET-MAD-S 1.6, and r²SCAN+rVV10 then chose among several forms.", "search": "Basin hopping with short anneals, on the learned potentials PET-MAD-XS and PET-MAD-S (1.6), which have no spin, tried 5,308 structures, with the added atoms on the surface, in its bonds and beneath it. From the lowest, 400 more were tried on another learned potential. The lowest structures at a lower coverage (repeated at other sites) were also tried here, first on a learned potential. The structure shown was missed by this coverage's own search, and made by repeating a lower coverage's changes at other sites. The surface's own atoms could move, but none was added or lost beyond the exchange, which fixes only the net composition. A structure didn't count if a molecule had come off, if two like added atoms had bonded, if one lay among the held atoms, or if it stood over 6 Å above the starting top. DFT calculated 21 of them and relaxed 20, with PET-MAD-S choosing the optimiser's steps. The lowest in this cell needn't be the real surface's form, nor one that it can reach.", "known_errors": "This surface's values haven't been checked against measurements. On elemental metals, r²SCAN+rVV10 overbound 14 measured adatoms by a mean 12% of their bonds (0.41 eV), and RPBE erred by 5%. Against nine measured enthalpies of reactions among main-group gases, the bare electronic energies were off by a mean 2% (0.16 eV) in r²SCAN+rVV10, 8% in RPBE, 5% in rev-vdW-DF2 and 2% in HSE06. Against four of tungsten's fluorides, which also lack spin–orbit coupling, r²SCAN+rVV10 overbound by a mean 7% (0.9 eV). Removal energies haven't been checked against measurements, and aren't etch rates. They can jump by several eV between coverages, with how well the hole heals. Of about 1,600 whose remaining atoms another calculation also reached, a fifth were over 10% lower with the rest in its lowest known form. RPBE's removal energies can be far below the others'. In one test each on Si, TiN and HfO₂, relaxing the slabs in RPBE at its own volume raised them by 1, 5 and 19% (up to 0.65 eV), which closed under a fifth of that difference. A second search, twice as hard and from another seed, ended over 0.05 eV a cell above or below the first in 3 of 78 plain overlayers, and in 33 of 76 rebuilt layers. Those 33 differed by a median 3% of the mean reaction energy (0.04 eV), and four by over 10%. On the same structures and one k-point, VASP differed from our DFT code by a mean 0.7% in both 173 reaction energies (0.01 eV) and 100 removal energies (0.03 eV). Lower structures can still have been missed. A rebuilt layer's shift of levels depends on the structure that its search ended in, which all the methods share. In 76 such layers a second search moved it by a mean 22% (0.24 eV) in r²SCAN+rVV10, and by up to 2 eV, with a change of sign. It moved 78 plain overlayers' shifts by a mean 4%, and seven of those by 0.05 to 0.5 eV.", "lowest_structure_in_r²SCAN+rVV10": "Back bonds broken in the cell, besides those of the atoms that were exchanged: 0. Added atoms that lie beneath a neighbour: 0. Added atoms that lie within the surface, under atoms that they aren't bonded to: 3. Atoms other than H, N, O, S and halogens that lie over 1.2 Å from the starting places that they best match: 2 Si (up to 1.4 Å).", "reaction_energies_eV (negative is downhill)": [{"reaction": "O(surface) + 2 HF(g) → 2 F(surface) + H₂O(g)", "mean_from_the_starting_surface": {"r²SCAN+rVV10": -0.88, "RPBE": -0.69, "rev-vdW-DF2": -0.76, "HSE06": -0.71}, "methods_on_its_sign": "they agree", "mean_from_2_to_3_in_the_cell": {"r²SCAN+rVV10": -0.9, "RPBE": -0.73, "rev-vdW-DF2": -0.79, "HSE06": -0.74}}, {"reaction": "O(surface) + F₂(g) → 2 F(surface) + 1/2 O₂(g)", "mean_from_the_starting_surface": {"r²SCAN+rVV10": -4.02, "RPBE": -3.73, "rev-vdW-DF2": -3.76, "HSE06": -3.91}, "methods_on_its_sign": "they agree"}], "taking_off_an_atom": {"about": "The energy to take one atom of the surface into the gas, alone or with ligands from within 5 Å. PET-MAD-S ranked up to 12 unlike atoms that have enough within that reach, mostly with only their own and the nearest others, and DFT relaxed what the easiest of those left behind. That had no further search, so each value is an upper bound on its reaction's energy in this cell. A lone atom was taken from a modified site. Bonds and moves are net changes, since a like atom can drop into the hole. Only these products were tried.", "from_this_surface": [{"leaves_as": "SiF₄(g)", "its_unpaired_electrons_in_r²SCAN+rVV10": 0, "energy_eV": {"r²SCAN+rVV10": 2.31, "RPBE": 1.31, "rev-vdW-DF2": 1.99, "HSE06": 1.78}, "methods_on_the_sign": "they agree", "bonds_cut": {"Si–O": 2, "Si–F": 2}, "net_bonds_gained_by_the_rest": {"Si–O": 2}, "its_ligands": "It had 2 of its 4 ligands, and took 2 from other atoms.", "atoms_tried": 12, "largest_move_of_the_rest_Å": 1.85}]}, "the_modified_layer": {"about": "All in r²SCAN+rVV10, as means over each group. For the surface's own atoms, two numbers are the values before and after the modification. Bonds are judged by distance. A back bond joins two of the starting surface's atoms, other than H and terminal groups, and counts as broken once it's 25% longer or another atom has gone into it. ICOHP (more negative for a stronger covalent bond, and not a bond energy) and the bond order ICOBI come from our DFT code's own, still provisional projection, and compare only between bonds of the same elements. Bader's charges are left out where their basins are in doubt. Löwdin's depend on the projection, and show only trends.", "added_atoms": [{"atoms": "6 F, bonded to 1 Si", "height_over_those_Å": 0.61, "Bader_charge_e": -0.86, "Löwdin_charge_e": -0.47, "F–Si": {"length_Å": 1.574, "ICOHP_eV": -9.09, "ICOBI": 0.67}}], "lowest_and_highest_added_atom_over_the_starting_top_Å": [-2.86, 0.39], "mean_distance_to_the_nearest_like_added_atom_Å": {"F": 4.53}, "the_surface's_atoms": [{"atoms": "6 Si, bonded to 1 F of the added atoms", "rise_Å": 0.33, "Bader_charge_e": [3.37, 3.38], "change_of_Löwdin_charge_e": 0.07, "back_bonds_an_atom": {"before": 3.5, "kept": 2.5, "lost_in_the_exchange": 1.0}, "kept_back_bonds": {"to": "O", "length_Å": [1.612, 1.603], "ICOHP_eV": [-9.09, -9.25], "ICOBI": [0.759, 0.771]}}], "broken_back_bonds_in_the_cell": 0}, "levels_eV": {"about": "The edges are the highest filled and lowest empty levels on the mesh, from the vacuum over the top face. The whole slab's are often states of its untreated back, so the upper half's take only levels with a third or more of their weight above about the starting slab's middle, and can jump by 1 eV or more as a level crosses that share. They are a thin slab's, which may be surface states, and aren't the bulk's ionisation energy or electron affinity.", "edges": {"r²SCAN+rVV10": {"before": {"whole_slab": [-9.39, -2.32], "upper_half": [-9.39, -2.32]}, "after": {"whole_slab": [-9.49, -2.39], "upper_half": [-9.56, -2.39]}}, "HSE06": {"before": {"whole_slab": [-10.29, -2.06], "upper_half": [-10.31, -2.06]}, "after": {"whole_slab": [-10.38, -2.12], "upper_half": [-10.6, -2.12]}}}, "rise_of_the_vacuum_level_over_the_held_atoms'_potential": {"r²SCAN+rVV10": 0.09, "RPBE": 0.09, "rev-vdW-DF2": 0.08, "HSE06": 0.09}}, "other_structures": {"others_that_r²SCAN+rVV10_relaxed_to_within_0.01_to_0.2_eV_a_cell": 0, "some_with_other_sites_or_bonds (which needn't be the next lowest)": [{"r²SCAN+rVV10_energy_above_this_one_eV_a_cell": 0.55, "added_atoms": "5 F bonded to 1 Si; 1 F bonded to 1 Si, with at least one of those over 0.6 Å above it. Broken bonds of the surface's own: 0."}]}, "structure": {"about": "Relaxed in r²SCAN+rVV10, in Cartesian Å, and without its 36 deepest atoms.", "cell": [[12.857, 0.0, 0.0], [-2.052, 12.692, 0.0], [0.0, 0.0, 28.0]], "added": ["F 8.38 11.04 10.62", "F -0.74 8.07 10.58", "F 3.00 5.04 10.54", "F 3.61 1.67 7.53", "F -0.25 4.80 7.38", "F 8.89 7.96 7.37"], "others": ["F 3.00 2.51 10.23", "F -0.70 5.56 10.15", "F 8.53 8.55 10.13", "F 4.88 11.68 10.11", "F 12.53 1.52 9.91", "F 8.78 4.74 9.90", "F 5.10 7.95 9.85", "F 1.34 11.11 9.83", "Si 3.16 3.88 9.49", "Si 8.60 9.98 9.49", "Si -0.57 6.97 9.48", "O 4.64 3.96 8.87", "O 10.06 10.20 8.86", "O 0.89 7.09 8.85", "O 8.40 0.65 8.84", "Si 5.06 12.39 8.73", "O 7.43 10.16 8.41", "O 11.10 7.17 8.41", "Si 8.68 4.27 8.41", "Si 12.45 1.09 8.40", "O 5.78 0.54 8.40", "O 2.00 4.05 8.40", "Si 4.95 7.48 8.35", "Si 1.21 10.62 8.34", "O 9.57 2.95 8.20", "O -1.58 12.46 8.17", "O 2.14 9.33 8.13", "O 5.87 6.18 8.11", "O 3.42 7.07 8.06", "O 7.15 3.93 8.04", "O -0.31 10.19 8.02", "O 10.93 0.74 8.01", "Si 9.45 1.38 7.85", "Si 11.09 10.88 7.85", "Si 1.97 7.74 7.84", "Si 5.70 4.60 7.84", "O 5.25 11.28 7.57", "O 0.20 2.28 7.50", "O 9.28 5.43 7.47", "O 5.46 8.67 7.39", "O 1.71 11.80 7.37", "Si 6.28 10.05 7.30", "Si 0.89 3.71 7.30", "Si 4.61 0.47 7.29", "Si 10.01 6.85 7.29", "O 8.92 1.14 6.34", "O 5.18 4.31 6.34", "O 10.57 10.65 6.34", "O 1.45 7.47 6.33", "O 10.68 6.97 5.84", "O 1.54 3.81 5.83", "O 6.92 10.17 5.83", "O 5.25 0.65 5.83", "O 10.41 2.68 4.87", "O -0.78 12.19 4.87", "O 6.68 5.84 4.86", "O 2.95 9.02 4.86", "Si 5.38 4.89 4.85", "Si 10.78 11.24 4.85", "Si 1.65 8.06 4.85", "Si 9.11 1.72 4.85", "O 9.48 12.10 4.41", "O 7.81 2.58 4.41", "O 0.35 8.92 4.41", "O 4.08 5.75 4.41"]}, "run_times": ["r²SCAN+rVV10 relaxation of the starting surface in our DFT code, with other functionals' single points (104 atoms): 578 s on 16 vCPUs (AMD EPYC).", "r²SCAN+rVV10 relaxations of a gas in our DFT code, with other functionals' single points, 5 runs (2 to 5 atoms): 69 to 1,851 s each on 8 vCPUs (AMD EPYC).", "relaxations with the treatment undone, on the learned potential PET-MAD-S (1.6): 127 s on 16 vCPUs (AMD EPYC).", "HSE06 single points in our DFT code, from r²SCAN+rVV10's states (104 atoms): 36 s on one H200.", "basin hopping on the learned potentials PET-MAD-XS and PET-MAD-S (1.6), 2 runs (107 atoms): 801 to 907 s each on 16 vCPUs (AMD EPYC, Intel Xeon).", "random changes to structures, with no calculation, 2 runs: 6 to 10 s each on 4 vCPUs (AMD EPYC, Intel Xeon).", "relaxations with a learned potential, and not DFT, 3 runs (107 atoms): 2 to 22 s each on one shared H100.", "r²SCAN+rVV10 relaxations of a coverage's candidates in our DFT code, with other functionals' single points, 2 runs (107 atoms): 1,237 to 4,353 s each on 16 vCPUs (Intel Xeon, Intel Xeon Platinum 8488C).", "r²SCAN+rVV10 relaxations of the surfaces that products leave behind, in our DFT code, with other functionals' single points (102 atoms): 480 s on 16 vCPUs (AMD EPYC).", "HSE06 single points in our DFT code, from r²SCAN+rVV10's states (107 atoms): 62 s on one H100."]}